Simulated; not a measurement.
{"material": "amorphous Si₅₉Zr₂₂Al₁₉ oxynitride with 59% N", "family": "silicate glasses and oxynitrides", "design": {"base": "Si", "second": "Zr", "second_percent": 22, "third": "Al", "third_percent": 19, "fourth": null, "fourth_percent": 0, "nitrogen": 59}, "nominal_atomic_percent": {"Al": 7.69, "N": 35.12, "O": 24.41, "Si": 23.88, "Zr": 8.9}, "method": "One cell of this glass, which learned potentials quenched from the melt and DFT then relaxed. One cell's values scatter about the glass's. Springs kept the hot anions from pairing. So fast a quench leaves more disorder than a real glass has, and the composition may really crystallise or unmix. VASP then calculated the cells in r²SCAN+rVV10 at one k-point, without spin. A cell counts as relaxed if no force is over 0.15 eV/Å. A learned potential proposes how the ions follow a strain or a field, and directions in which it slides are pinned. That can leave one cell's modulus a fifth too high. The moduli are Voigt's averages, an upper bound. Neighbours are counted within 1.32 times the cation's usual distance to its three nearest anions, and their means are over the cations. The mean bond length averages each kind of bond's median. The formation energy is from the elements' crystals and molecules, whose runs had their own cutoff and k-meshes, with no correction. The electrons' responses are plain r²SCAN's. The spectrum is of independent electrons on a finer mesh, with the empty bands raised by HSE06's shift. Tauc's line is fitted where α is 30,000 to 200,000 per cm, and no gap is given where it ends well below the cells' lowest transitions. The index is at 633 nm, from ε∞ in a finite field, with that spectrum's dispersion.", "check_against_measurements": {"summary": "Against measurements on dense films and bulk glasses of oxides and oxynitrides, this method's mean error, and its root-mean-square error in a change, were: density 1% low and 5% (45 cases); Young's modulus 18% low and 21% (29 cases); index 1% high and 3% (34 cases); dielectric constant κ 3% low and 37% (76 cases); Tauc gap 13% low and 23% (31 cases, and 1 with no value). Over amorphous materials of all sorts, they were 1% high and 2% for 50 bond lengths, and 1% high and 13% for 53 coordination numbers. No formation energy or thermal conductivity was compared.", "properties": {"density": {"bar": "met", "least_change_taken_as_resolved": "12%"}, "Young's modulus": {"bar": "missed, with an error in a change of 21% (23% among films), against a bar of 11% and 64% for predicting no change", "least_change_taken_as_resolved": "26%"}, "refractive index": {"bar": "missed, with an error in a change of 4.1% among films, against a bar of 3.5% and 19% for predicting no change", "least_change_taken_as_resolved": "7%"}, "dielectric constant κ": {"bar": "missed, with an error in a change of 37% (45% among films), against a bar of 15% and 90% for predicting no change", "least_change_taken_as_resolved": "45%"}, "Tauc gap": {"bar": "missed, with an error in a change of 23%, against a bar of 9% and 39% for predicting no change", "least_change_taken_as_resolved": "26%"}, "mean bond length": {"bar": "missed, with an error in a change of 2.7% among films, against a bar of 2% and 22% for predicting no change", "least_change_taken_as_resolved": "4%"}, "mean coordination number": {"bar": "missed, with an error in a change of 13% (15% among films), against a bar of 10% and 69% for predicting no change", "least_change_taken_as_resolved": "17%"}}}, "atoms_in_the_cell": {"Al": 8, "N": 36, "O": 26, "Si": 25, "Zr": 9}, "density_g_per_cm3": 3.668, "youngs_modulus_gpa": 171.551, "mean_coordination": 4.524, "mean_bond_length_angstrom": 1.881, "formation_energy_ev_per_atom": -1.999, "bulk_modulus_gpa": 122.093, "shear_modulus_gpa": 67.763, "failures": [], "structure_from_the_learned_potential": {"cubic_cell_side_angstrom": 10.639, "positions_angstrom": {"Al": [[5.409, 0.89, 1.885], [8.303, 5.838, 1.104], [5.559, 2.856, 6.393], [10.628, 4.066, 5.091], [10.464, 4.206, 10.132], [3.569, 9.767, 4.195], [2.347, 4.251, 2.962], [1.596, 1.478, 5.178]], "N": [[1.65, 8.051, 0.987], [9.398, 4.265, 0.985], [6.169, 1.765, 7.782], [0.86, 9.277, 6.784], [7.88, 6.521, 7.618], [9.754, 10.505, 4.806], [7.631, 8.524, 3.235], [5.329, 9.841, 3.84], [8.102, 6.374, 4.796], [8.856, 8.809, 6.526], [4.156, 4.733, 0.393], [4.241, 7.535, 0.087], [6.664, 4.996, 1.371], [2.859, 8.175, 4.658], [6.849, 9.846, 8.7], [3.537, 5.623, 5.714], [1.881, 0.743, 0.591], [10.171, 4.905, 8.443], [10.396, 7.892, 4.27], [1.202, 0.77, 3.437], [7.741, 6.921, 10.369], [2.542, 6.144, 2.951], [7.635, 1.575, 10.233], [3.8, 3.128, 6.989], [9.115, 4.31, 6.103], [1.522, 3.459, 1.375], [5.87, 3.942, 9.332], [4.276, 4.082, 3.003], [9.702, 2.056, 2.357], [2.915, 2.874, 9.469], [5.376, 1.955, 4.707], [7.115, 0.721, 2.784], [2.613, 3.027, 4.519], [7.142, 0.258, 5.811], [0.2, 2.398, 9.768], [9.971, 9.878, 9.365]], "O": [[1.533, 1.768, 7.15], [7.745, 9.791, 0.603], [3.773, 1.4, 2.62], [3.969, 5.468, 8.579], [8.225, 3.538, 8.377], [2.032, 9.047, 9.007], [6.452, 4.303, 5.908], [5.297, 0.032, 0.358], [1.175, 5.543, 10.098], [10.472, 7.538, 8.758], [9.326, 6.656, 2.238], [9.23, 0.98, 7.3], [10.619, 2.314, 5.305], [4.047, 7.798, 7.421], [5.746, 2.584, 1.46], [6.384, 8.088, 5.695], [9.605, 10.204, 2.159], [2.941, 9.754, 2.439], [1.825, 6.473, 7.634], [7.889, 3.828, 3.672], [5.122, 7.052, 3.703], [4.924, 10.138, 6.683], [0.372, 4.38, 3.414], [1.248, 4.319, 6.303], [3.367, 0.49, 8.391], [2.845, 0.215, 5.374]], "Si": [[1.748, 2.352, 0.0], [10.56, 3.518, 2.063], [2.969, 1.982, 7.976], [10.177, 0.689, 3.337], [6.928, 2.68, 8.982], [4.146, 2.63, 3.816], [6.761, 0.038, 10.192], [7.76, 4.667, 5.049], [6.278, 0.548, 4.395], [0.658, 6.132, 8.639], [0.501, 9.064, 8.433], [5.195, 4.176, 1.61], [8.672, 5.003, 7.638], [4.188, 4.03, 9.441], [8.716, 10.593, 6.136], [8.896, 7.332, 3.608], [3.612, 6.676, 4.295], [6.223, 0.129, 7.331], [2.284, 0.635, 2.207], [7.953, 9.9, 2.265], [2.825, 4.049, 5.923], [3.42, 6.359, 7.3], [10.363, 8.981, 5.569], [6.098, 8.318, 4.094], [7.786, 7.42, 6.169]], "Zr": [[9.756, 0.729, 10.615], [10.283, 2.629, 7.424], [5.834, 6.104, 10.197], [7.775, 2.954, 1.898], [2.712, 6.286, 0.739], [8.343, 8.276, 9.003], [3.046, 9.214, 0.142], [3.076, 9.547, 7.094], [1.463, 8.006, 3.041]]}}, "structure_relaxed_by_dft": {"cubic_cell_side_angstrom": 10.638, "positions_angstrom": {"Al": [[5.407, 0.886, 1.89], [8.304, 5.835, 1.1], [5.558, 2.86, 6.394], [10.623, 4.061, 5.097], [10.462, 4.206, 10.127], [3.57, 9.768, 4.195], [2.342, 4.261, 2.953], [1.595, 1.477, 5.183]], "N": [[1.663, 8.044, 0.981], [9.391, 4.259, 0.982], [6.177, 1.765, 7.773], [0.864, 9.267, 6.791], [7.871, 6.513, 7.619], [9.755, 10.503, 4.809], [7.632, 8.521, 3.23], [5.329, 9.844, 3.825], [8.103, 6.372, 4.793], [8.849, 8.807, 6.529], [4.154, 4.731, 0.4], [4.252, 7.534, 0.064], [6.673, 4.986, 1.372], [2.858, 8.173, 4.653], [6.839, 9.841, 8.693], [3.548, 5.624, 5.715], [1.875, 0.745, 0.591], [10.166, 4.911, 8.439], [10.4, 7.892, 4.273], [1.195, 0.788, 3.434], [7.735, 6.921, 10.365], [2.546, 6.146, 2.948], [7.631, 1.572, 10.23], [3.798, 3.131, 6.985], [9.112, 4.308, 6.105], [1.513, 3.461, 1.372], [5.869, 3.942, 9.318], [4.27, 4.083, 3.005], [9.699, 2.052, 2.339], [2.908, 2.879, 9.462], [5.374, 1.959, 4.709], [7.116, 0.719, 2.784], [2.611, 3.027, 4.521], [7.142, 0.258, 5.807], [0.19, 2.396, 9.768], [9.971, 9.871, 9.384]], "O": [[1.535, 1.762, 7.153], [7.745, 9.796, 0.596], [3.774, 1.391, 2.633], [3.99, 5.477, 8.581], [8.237, 3.529, 8.393], [2.037, 9.062, 9.019], [6.458, 4.305, 5.923], [5.289, 0.021, 0.367], [1.179, 5.539, 10.09], [10.473, 7.538, 8.75], [9.328, 6.652, 2.232], [9.224, 0.972, 7.306], [10.618, 2.308, 5.315], [4.056, 7.809, 7.424], [5.733, 2.583, 1.468], [6.38, 8.083, 5.688], [9.601, 10.204, 2.156], [2.929, 9.754, 2.442], [1.841, 6.473, 7.64], [7.894, 3.816, 3.681], [5.124, 7.054, 3.686], [4.917, 10.151, 6.655], [0.368, 4.372, 3.419], [1.246, 4.321, 6.303], [3.384, 0.492, 8.402], [2.83, 0.21, 5.37]], "Si": [[1.742, 2.354, 10.636], [10.556, 3.517, 2.06], [2.976, 1.983, 7.977], [10.17, 0.694, 3.343], [6.925, 2.677, 8.983], [4.144, 2.635, 3.817], [6.751, 0.037, 10.18], [7.764, 4.67, 5.052], [6.274, 0.549, 4.399], [0.661, 6.131, 8.632], [0.505, 9.072, 8.441], [5.19, 4.18, 1.615], [8.663, 4.996, 7.641], [4.186, 4.031, 9.447], [8.712, 10.588, 6.135], [8.902, 7.331, 3.607], [3.615, 6.675, 4.291], [6.218, 0.128, 7.326], [2.277, 0.639, 2.208], [7.949, 9.896, 2.26], [2.824, 4.052, 5.919], [3.437, 6.363, 7.299], [10.362, 8.975, 5.578], [6.098, 8.323, 4.086], [7.778, 7.413, 6.171]], "Zr": [[9.752, 0.724, 0.004], [10.274, 2.617, 7.43], [5.836, 6.099, 10.191], [7.763, 2.967, 1.896], [2.717, 6.297, 0.725], [8.353, 8.277, 9.008], [3.077, 9.224, 0.15], [3.075, 9.551, 7.099], [1.466, 8.006, 3.041]]}}, "run_times": ["melt and quench on the learned potential PET-MAD-S 1.6 (with VASP's single points, to correct its pressure), 6 runs (96 to 104 atoms): 6,141 to 6,569 s each on 4 vCPUs (AMD EPYC).", "r²SCAN+rVV10 relaxation in VASP, 6 runs (96 to 104 atoms): 195 to 437 s each on 16 vCPUs (AMD EPYC, Intel Xeon).", "r²SCAN response to a field in VASP, 4 runs (99 to 101 atoms): 693 to 1,653 s each on 16 vCPUs (AMD EPYC, Intel Xeon).", "r²SCAN+rVV10 force constants in VASP, 4 runs (99 to 101 atoms): 460 to 560 s each on 16 vCPUs (AMD EPYC).", "r²SCAN+rVV10 elastic constants in VASP, 6 runs (96 to 104 atoms): 600 to 874 s each on 16 vCPUs (AMD EPYC, Intel Xeon).", "HSE06 levels in VASP, 4 runs (99 to 101 atoms): 108 to 190 s each on 16 vCPUs (AMD EPYC, Intel Xeon).", "r²SCAN optical spectrum in VASP, 4 runs (99 to 101 atoms): 365 to 657 s each on 16 vCPUs (AMD EPYC, Intel Xeon)."]}